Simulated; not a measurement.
{"formula": "MgTi4", "space_group": "Immm", "property": "Bader charges", "method": {"name": "r²SCAN, with Bader's analysis of the density", "program": "our DFT code", "known_error": "In our tests on over 100 crystals, our DFT code's and VASP's mean charges of an element differed by 0.01 e in the median, and by about 0.3 e at most, in perchlorates, where our DFT code's match a calculation with all the electrons."}, "notes": ["Sites are numbered by element in the order of the structure's list, and are given only where an element's atoms differ by 0.05 e or more.", "A Bader charge is not an oxidation state: in a salt it's usually smaller, and in an alloy it also counts how the atoms share the space.", "Our own script averages the atoms' charges, and gives any maximum of the density on a bond between two like atoms of a non-metal or metalloid to those atoms.", "Electrons between the atoms, as in an electride, count as an atom's unless the density has a maximum there.", "The remaining notes are on the crystal's structure and ground state.", "r²SCAN can give a metal moments that are too large, or that the real one lacks, and can choose the wrong order."], "values": {"mean_charges_e": {"Mg": 1.32, "Ti": -0.33}, "charges_of_unlike_sites_e": {"Ti1": 0.11, "Ti2": -0.77}, "mean_basin_volumes_Å3": {"Mg": 7.5, "Ti": 21.2}}, "structure": {"cell": {"a": 2.966, "b": 4.196, "c": 14.813}, "sites": [["Mg", "2a", 0, 0, 0], ["Ti", "4i", 0, 0, 0.2039], ["Ti", "4i", 0, 0, 0.3911]], "relaxed_in": "r²SCAN", "starting_structure": "a calculated one from the Alexandria database"}, "ground_state": {"method": "r²SCAN", "program": "our DFT code", "energy_above_hull_meV_per_atom": 95, "magnetic_order": "antiferromagnetic"}, "run_times": {"this_property": ["Our DFT code, r²SCAN single point with Bader charges (10 atoms, 480 k-points, spin-polarised): 41 s on 16 vCPUs (Intel Xeon)."]}}